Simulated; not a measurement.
{"material": "amorphous Hf₅₀Al₃₀Ta₂₀ oxide", "family": "amorphous high-κ oxides", "design": {"base": "Hf", "second": "Al", "second_percent": 30, "third": "Ta", "third_percent": 20, "fourth": null, "fourth_percent": 0, "nitrogen": 0}, "nominal_atomic_percent": {"Al": 10.17, "Hf": 16.95, "O": 66.1, "Ta": 6.78}, "method": "One cell of this glass, which learned potentials quenched from the melt and DFT then relaxed. One cell's values scatter about the glass's. Springs kept the hot anions from pairing. So fast a quench leaves more disorder than a real glass has, and the composition may really crystallise or unmix. VASP then calculated the cells in r²SCAN+rVV10 at one k-point, without spin. A cell counts as relaxed if no force is over 0.15 eV/Å. A learned potential proposes how the ions follow a strain or a field, and directions in which it slides are pinned. That can leave one cell's modulus a fifth too high. The moduli are Voigt's averages, an upper bound. Neighbours are counted within 1.32 times the cation's usual distance to its three nearest anions, and their means are over the cations. The mean bond length averages each kind of bond's median. The formation energy is from the elements' crystals and molecules, whose runs had their own cutoff and k-meshes, with no correction. The electrons' responses are plain r²SCAN's. The spectrum is of independent electrons on a finer mesh, with the empty bands raised by HSE06's shift. Tauc's line is fitted where α is 30,000 to 200,000 per cm, and no gap is given where it ends well below the cells' lowest transitions. The index is at 633 nm, from ε∞ in a finite field, with that spectrum's dispersion.", "check_against_measurements": {"summary": "Against measurements on dense films and bulk glasses of oxides and oxynitrides, this method's mean error, and its root-mean-square error in a change, were: density 1% low and 5% (45 cases); Young's modulus 18% low and 21% (29 cases); index 1% high and 3% (34 cases); dielectric constant κ 3% low and 37% (76 cases); Tauc gap 13% low and 23% (31 cases, and 1 with no value). Over amorphous materials of all sorts, they were 1% high and 2% for 50 bond lengths, and 1% high and 13% for 53 coordination numbers. No formation energy or thermal conductivity was compared.", "properties": {"density": {"bar": "met", "least_change_taken_as_resolved": "12%"}, "Young's modulus": {"bar": "missed, with an error in a change of 21% (23% among films), against a bar of 11% and 64% for predicting no change", "least_change_taken_as_resolved": "26%"}, "refractive index": {"bar": "missed, with an error in a change of 4.1% among films, against a bar of 3.5% and 19% for predicting no change", "least_change_taken_as_resolved": "7%"}, "dielectric constant κ": {"bar": "missed, with an error in a change of 37% (45% among films), against a bar of 15% and 90% for predicting no change", "least_change_taken_as_resolved": "57%"}, "Tauc gap": {"bar": "missed, with an error in a change of 23%, against a bar of 9% and 39% for predicting no change", "least_change_taken_as_resolved": "26%"}, "mean bond length": {"bar": "missed, with an error in a change of 2.7% among films, against a bar of 2% and 22% for predicting no change", "least_change_taken_as_resolved": "4%"}, "mean coordination number": {"bar": "missed, with an error in a change of 13% (15% among films), against a bar of 10% and 69% for predicting no change", "least_change_taken_as_resolved": "17%"}}}, "atoms_in_the_cell": {"Al": 11, "Hf": 17, "O": 68, "Ta": 7}, "density_g_per_cm3": 7.796, "youngs_modulus_gpa": 161.116, "mean_coordination": 5.943, "mean_bond_length_angstrom": 2.02, "formation_energy_ev_per_atom": -3.43, "static_dielectric_constant": 17.124, "refractive_index": 2.022, "tauc_gap_ev": 4.86, "bulk_modulus_gpa": 132.473, "shear_modulus_gpa": 62.097, "electronic_dielectric_constant": 3.966, "hse06_gap_between_levels_at_gamma_ev": 4.794, "failures": [], "structure_from_the_learned_potential": {"cubic_cell_side_angstrom": 10.696, "positions_angstrom": {"Al": [[8.768, 0.5, 10.104], [5.095, 5.506, 8.841], [2.302, 3.846, 7.996], [7.174, 4.987, 6.972], [4.824, 8.452, 2.901], [1.237, 2.238, 3.452], [10.351, 9.837, 4.02], [5.658, 3.665, 1.345], [1.474, 4.596, 5.066], [0.082, 1.74, 8.839], [5.373, 7.561, 6.572]], "Hf": [[9.423, 6.566, 5.834], [7.061, 9.837, 4.638], [1.908, 7.086, 9.022], [10.593, 9.11, 7.527], [7.52, 9.034, 8.542], [7.364, 1.472, 7.082], [4.534, 1.243, 3.808], [4.406, 2.908, 6.689], [8.361, 8.665, 1.489], [1.888, 4.422, 1.25], [10.36, 6.513, 2.753], [7.047, 3.084, 4.191], [6.977, 6.491, 3.595], [2.727, 0.152, 7.222], [4.291, 8.751, 9.996], [3.999, 4.972, 3.687], [10.436, 5.2, 8.757]], "O": [[2.708, 3.916, 6.186], [1.407, 10.227, 1.738], [5.225, 10.041, 3.691], [8.7, 8.016, 7.223], [6.454, 1.186, 4.95], [5.853, 2.259, 2.629], [4.92, 6.762, 3.579], [2.035, 3.972, 3.435], [8.636, 2.882, 2.86], [9.846, 10.134, 5.761], [3.942, 4.422, 1.79], [8.193, 6.312, 1.818], [3.832, 1.098, 5.734], [5.984, 9.773, 10.315], [2.165, 8.373, 10.578], [0.657, 8.389, 3.632], [0.649, 3.364, 8.557], [8.384, 10.452, 0.861], [5.544, 5.851, 6.934], [0.689, 0.662, 7.41], [6.526, 7.982, 5.267], [10.589, 7.249, 8.779], [9.541, 2.055, 10.354], [0.219, 0.817, 3.992], [8.898, 7.291, 4.032], [4.055, 4.17, 8.412], [7.639, 5.309, 5.184], [5.457, 2.427, 10.689], [7.768, 7.656, 10.279], [9.311, 1.79, 7.679], [0.656, 2.857, 5.182], [1.059, 0.778, 9.975], [1.395, 5.478, 10.292], [6.946, 5.233, 8.791], [2.54, 6.101, 4.779], [6.612, 3.349, 6.521], [4.035, 10.295, 8.669], [4.035, 8.428, 1.324], [7.471, 3.835, 0.842], [5.473, 1.638, 7.942], [6.234, 4.671, 3.017], [9.048, 5.141, 7.269], [8.676, 9.8, 3.41], [9.251, 4.814, 10.308], [10.481, 4.736, 1.794], [8.632, 2.094, 5.366], [1.563, 5.52, 7.732], [3.78, 8.133, 6.174], [10.655, 5.468, 4.639], [1.86, 9.883, 5.601], [2.553, 2.889, 0.177], [5.777, 8.245, 8.155], [1.686, 6.489, 2.114], [5.668, 5.422, 0.153], [0.461, 7.627, 6.108], [1.836, 8.942, 8.059], [4.783, 3.341, 4.662], [2.85, 2.049, 7.893], [2.784, 1.481, 2.863], [0.581, 2.435, 1.75], [3.784, 0.352, 0.291], [7.236, 10.192, 6.711], [10.281, 8.055, 1.431], [3.966, 6.864, 9.236], [9.438, 9.961, 8.995], [7.314, 0.671, 9.105], [6.649, 8.333, 2.587], [3.07, 8.576, 3.476]], "Ta": [[2.207, 8.073, 5.155], [10.298, 1.412, 5.84], [1.953, 8.437, 1.804], [2.118, 1.135, 0.748], [5.322, 0.883, 9.729], [7.513, 5.704, 10.651], [9.344, 3.301, 1.208]]}}, "structure_relaxed_by_dft": {"cubic_cell_side_angstrom": 10.659, "positions_angstrom": {"Al": [[8.739, 0.505, 10.068], [5.077, 5.48, 8.831], [2.295, 3.827, 7.964], [7.142, 4.966, 6.944], [4.803, 8.426, 2.906], [1.239, 2.233, 3.444], [10.327, 9.807, 3.986], [5.634, 3.658, 1.347], [1.457, 4.592, 5.056], [0.095, 1.722, 8.811], [5.348, 7.534, 6.545]], "Hf": [[9.367, 6.554, 5.813], [7.066, 9.803, 4.637], [1.902, 7.061, 8.972], [10.551, 9.083, 7.49], [7.483, 9.008, 8.531], [7.338, 1.468, 7.059], [4.54, 1.232, 3.794], [4.4, 2.904, 6.664], [8.326, 8.654, 1.475], [1.887, 4.409, 1.237], [10.312, 6.492, 2.742], [7.037, 3.086, 4.185], [6.943, 6.469, 3.57], [2.729, 0.142, 7.184], [4.281, 8.719, 9.961], [3.978, 4.947, 3.695], [10.394, 5.179, 8.721]], "O": [[2.715, 3.914, 6.143], [1.385, 10.194, 1.752], [5.229, 9.995, 3.697], [8.661, 7.992, 7.194], [6.468, 1.18, 4.929], [5.844, 2.247, 2.614], [4.89, 6.744, 3.589], [2.024, 3.97, 3.421], [8.62, 2.868, 2.863], [9.773, 10.103, 5.716], [3.924, 4.418, 1.791], [8.182, 6.285, 1.815], [3.847, 1.078, 5.718], [5.985, 9.729, 10.278], [2.164, 8.357, 10.519], [0.65, 8.342, 3.623], [0.65, 3.348, 8.531], [8.343, 10.451, 0.87], [5.509, 5.822, 6.898], [0.68, 0.644, 7.387], [6.514, 7.946, 5.25], [10.543, 7.219, 8.735], [9.524, 2.049, 10.315], [0.21, 0.827, 3.969], [8.853, 7.275, 4.016], [4.038, 4.147, 8.391], [7.596, 5.277, 5.156], [5.431, 2.428, 0.0], [7.744, 7.629, 10.247], [9.281, 1.768, 7.673], [0.669, 2.848, 5.164], [1.066, 0.75, 9.935], [1.377, 5.455, 10.244], [6.927, 5.221, 8.755], [2.518, 6.101, 4.768], [6.576, 3.336, 6.503], [4.036, 10.268, 8.64], [4.02, 8.374, 1.324], [7.442, 3.826, 0.843], [5.454, 1.635, 7.916], [6.197, 4.657, 2.996], [9.004, 5.117, 7.238], [8.656, 9.754, 3.376], [9.218, 4.788, 10.276], [10.451, 4.714, 1.787], [8.608, 2.143, 5.383], [1.549, 5.496, 7.68], [3.772, 8.157, 6.157], [10.603, 5.447, 4.619], [1.79, 9.866, 5.581], [2.562, 2.866, 0.174], [5.751, 8.2, 8.134], [1.688, 6.463, 2.1], [5.628, 5.392, 0.14], [0.445, 7.6, 6.085], [1.836, 8.906, 8.014], [4.785, 3.311, 4.642], [2.828, 2.036, 7.852], [2.784, 1.477, 2.86], [0.594, 2.417, 1.735], [3.786, 0.312, 0.306], [7.198, 10.152, 6.702], [10.25, 8.032, 1.417], [3.946, 6.83, 9.204], [9.401, 9.922, 8.972], [7.289, 0.679, 9.076], [6.612, 8.289, 2.549], [3.054, 8.577, 3.468]], "Ta": [[2.186, 8.048, 5.139], [10.266, 1.406, 5.83], [1.954, 8.403, 1.783], [2.113, 1.117, 0.753], [5.31, 0.88, 9.699], [7.484, 5.679, 10.616], [9.321, 3.282, 1.205]]}}, "run_times": ["melt and quench on the learned potential PET-MAD-S 1.6 (with VASP's single points, to correct its pressure), 6 runs (97 to 103 atoms): 4,983 to 5,946 s each on 4 vCPUs (AMD EPYC).", "r²SCAN+rVV10 relaxation in VASP, 6 runs (97 to 103 atoms): 362 to 530 s each on 16 vCPUs (AMD EPYC, Intel Xeon).", "r²SCAN response to a field in VASP, 4 runs (97 to 103 atoms): 1,754 to 2,431 s each on 16 vCPUs (AMD EPYC).", "r²SCAN+rVV10 force constants in VASP, 4 runs (97 to 103 atoms): 635 to 1,042 s each on 16 vCPUs (AMD EPYC).", "r²SCAN+rVV10 elastic constants in VASP, 6 runs (97 to 103 atoms): 769 to 1,203 s each on 16 vCPUs (AMD EPYC, Intel Xeon).", "HSE06 levels in VASP, 4 runs (97 to 103 atoms): 186 to 282 s each on 16 vCPUs (AMD EPYC).", "r²SCAN optical spectrum in VASP, 4 runs (97 to 103 atoms): 655 to 924 s each on 16 vCPUs (AMD EPYC)."]}